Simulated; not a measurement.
{"formula": "RbPb2Br5", "space_group": "I4/mcm", "property": "relaxed structure and ground state", "method": {"name": "vdW-DF3-opt2", "program": "VASP 6.6.1", "in_general": "The crystal is relaxed with density functional theory in VASP, a plane-wave PAW code, using vdW-DF3-opt2, a nonlocal van der Waals functional, with spin. DFT starts from a learned potential's guess (PET-MAD or PET-OMat) where that lies near the starting structure, and from the starting structure too where the guess goes far. A few collinear magnetic orders are tried wherever a moment survives, and the relaxation keeps the starting symmetry unless such an order lowers it. All this is at 0 K, for perfectly ordered crystals, without zero-point energy, spin–orbit coupling or a Hubbard U. VASP gives the energies, forces and stresses, and our own optimiser moves the atoms and the cell, with the stress corrected for the finite cutoff.", "caveats": ["Spin–orbit coupling, which is left out, may narrow this gap. In our tests on 186 insulators with lead, pooled over methods from PBE and r²SCAN to hybrids and G₀W₀, it took 0.3 eV off the gap in the median, and up to 1.4."]}, "structure": {"cell": {"a": 8.42, "c": 14.253}, "sites": [["Rb", "4a", 0, 0, 0.25], ["Pb", "8h", 0.1623, 0.6623, 0], ["Br", "4c", 0, 0, 0], ["Br", "16l", 0.1531, 0.6531, 0.3617]], "relaxed_in": "vdW-DF3-opt2", "starting_structure": "a measured one from the Crystallography Open Database", "before_relaxation": {"space_group": "I4/mcm", "cell": {"a": 8.41, "c": 14.5}, "sites": [["Rb", "4a", 0, 0, 0.25], ["Pb", "8h", 0.158, 0.658, 0], ["Br", "4c", 0, 0, 0], ["Br", "16l", 0.163, 0.663, 0.365]]}}, "values": {"volume_Å3_per_atom": 31.57, "density_g_per_cm3": 5.91, "formation_energy_eV_per_atom": -1.176, "band_gap_eV": 2.89, "least_direct_gap_eV": 3.01, "magnetic_order": "none"}, "measured": ["Measured at an unlisted temperature: a = 8.410 Å and c = 14.500 Å (Journal of the Chemical Society, page 119, 1937; COD 1010211). Cells that old were often given in kX units, and so may be 0.2% too short. The relaxed volume is 1.5% smaller. In the measured cell, the relaxed fractional coordinates put every atom within 0.13 Å of its measured place."], "notes_on_the_results": {"notes": ["Relaxed RbPb₂Br₅: space group I4/mcm, 16 atoms in the primitive cell, 31.57 Å³ per atom, 5.91 g/cm³", "Neighbours: Rb has 10 Br (2 at 3.56 and 8 at 3.57 Å). Pb has 8 Br (2 at 2.95, 2 at 3.15 and 4 at 3.31 Å). Br1 has 4 Pb at 3.15 Å and 2 Rb at 3.56 Å. Br2 has 3 Pb (1 at 2.95 and 2 at 3.31 Å) and 2 Rb at 3.57 Å. The shortest Pb–Pb distance is 3.86 Å.", "Formation energy: −1.176 eV per atom, from bcc Rb (space group Im-3m), fcc Pb (space group Fm-3m) and solid Br₂ (space group Cmce).", "Magnetism: no moments survive from a start with parallel spins.", "Band gap (vdW-DF3-opt2): 2.89 eV, indirect, from a point near k = (0.56, 0, 0.02) to the zone-boundary point k = (0, 0, 1). The least direct gap is 3.01 eV, at the zone-boundary point k = (0, 0, 1). Spin–orbit coupling, which is left out, may narrow this gap. In our tests on 186 insulators with lead, pooled over methods from PBE and r²SCAN to hybrids and G₀W₀, it took 0.3 eV off the gap in the median, and up to 1.4. Here k is in the reciprocal axes of the conventional cell."]}, "run_times": {"this_calculation": ["VASP, vdW-DF3-opt2 single point, 2 runs (16 atoms): 76 s (16 k-points, spin-polarised, light settings) and 1.9 min (75 k-points) on 32 vCPUs.", "The learned potential PET-OMat, finite-difference Hessian to precondition DFT's relaxation (16 atoms): 8 s on 4 vCPUs (Intel Xeon).", "VASP, vdW-DF3-opt2 relaxation (16 atoms, 16 k-points, 4 steps): 3.9 min on 32 vCPUs (Intel Xeon).", "VASP, vdW-DF3-opt2 single point with band energies (16 atoms, 16 k-points, bands at 91 k-points): 4.7 min on 32 vCPUs (Intel Xeon).", "Together these used 6.3 vCPU-hours."]}}